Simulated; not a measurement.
{"formula": "KMnCl3·2H2O", "space_group": "P-1", "property": "magnetocrystalline anisotropy and orbital moments", "method": {"name": "r²SCAN with spin–orbit coupling, in the projected form, by second variation", "program": "dft", "known_error": "On insulators with first-row d³ or high-spin d⁵ ions in our tests, it missed the measured anisotropy by up to 0.35 meV per magnetic atom. On eight of those in the DFT code, second variation missed by up to 0.13 meV, which was half of that crystal's measured value, and gave the wrong sign for one with a tiny anisotropy. r²SCAN has no unique form for spins that can tilt. On 60 random magnets with small cells, in the DFT code but with older PAW data and coarser k-meshes, the spin–orbit part in its multicollinear form, which we trust less, differed from the projected form's by a median of 21%, and had the other sign for 6. In the projected form, second variation came within 10% of self-consistent runs for 56 of the 58 of those that had both."}, "notes": ["These values belong to the calculated collinear order, which may well not be the real one, and another order would have others.", "The anisotropy field is 2K/M, the magnetic hardness is √(K/μ₀M²), and the bound on the energy product is for a coercivity as large as that field.", "The anisotropy is for 0 K, and includes the dipolar energy. We haven't tested the orbital moments against measurements.", "An element's sites are numbered as they come in the structure.", "The remaining notes are on the crystal's structure and ground state.", "In our tests on five chlorides and bromides, the gap in r²SCAN with a U was up to 1.5 eV too narrow.", "r²SCAN+U can choose the wrong magnetic order, or give one to a crystal that really has none."], "caution": "Some of these results are doubtful; see the notes after them.", "values": {"anisotropy_constant_MJ_per_m3": 0.064, "anisotropy_energy_meV_per_magnetic_atom": 0.07, "easy_axis": "[0.46 1 −0.66]", "hard_axis": "[1 −0.77 0.11]", "direction_is_clear_of_the_known_error": false, "anisotropy_field_T": 0.48, "magnetic_hardness_parameter": 0.85, "bound_on_the_energy_product_kJ_per_m3": 22, "spin_magnetisation_T": 0.33, "orbital_moments_μB": {"spins along [0.46 1 −0.66]": {"Mn": 0.005}, "spins along [0.48 0.40 1]": {"Mn": 0.003}}}, "structure": {"cell": {"a": 6.412, "b": 6.916, "c": 9.269, "alpha": 69.12, "beta": 88.93, "gamma": 67.57}, "sites": [["K", "2i", 0.0824, 0.1414, 0.1967], ["Mn", "2i", 0.3792, 0.4673, 0.3248], ["O", "2i", 0.267, 0.2149, 0.4808], ["O", "2i", 0.4691, 0.7384, 0.166], ["H", "2i", 0.1056, 0.2653, 0.4927], ["H", "2i", 0.3452, 0.0938, 0.5805], ["H", "2i", 0.3753, 0.2775, 0.8131], ["H", "2i", 0.4537, 0.7529, 0.0573], ["Cl", "2i", 0.0027, 0.3442, 0.8341], ["Cl", "2i", 0.243, 0.7037, 0.4978], ["Cl", "2i", 0.4404, 0.7993, 0.812]], "relaxed_in": "r²SCAN+U (U = 1.7 eV on Mn)", "starting_structure": "a measured one from the Crystallography Open Database"}, "ground_state": {"method": "r²SCAN+U", "program": "dft", "energy_above_hull_meV_per_atom": 0, "magnetic_order": "ferromagnetic", "kind_of_order_is_decided_in_this_method": false}, "notes_on_the_results": {"notes": ["Spin–orbit coupling is added to the collinear state by second variation. In r²SCAN the spin moments within atomic spheres are Mn 4.24, Cl1 0.03, Cl2 0.05, Cl3 0.03 μB. This calculation leaves out the U, so its moments and gap differ from the ground state's. Without spin–orbit coupling, and on a rough k-mesh, the gap is about 3.6 eV.", "The easiest direction comes out as [0.46 1 −0.66]. Spins along [0.48 0.40 1] cost 0.070 meV per magnetic atom more, and along [1 −0.77 0.11], the hardest, 0.092. The barrier between the first two is K = 0.064 MJ/m³. In our tests on insulators semilocal functionals have missed by as much as this K, so which direction is easiest is in some doubt.", "In meV per magnetic atom, the energy along [0.48 0.40 1] less that along [0.46 1 −0.66] is made of +0.081 from spin–orbit coupling in second variation and −0.012 from the dipolar fields between the atoms (without a sample's shape). Half the change in each element's spin–orbit energy is K +0.000, Mn +0.056, O −0.005, H +0.000, Cl +0.031. That splits what two elements cause together equally between them, and would add up to the first part if second order were exact.", "Orbital moments are means over a site's atoms, projected on orthogonalised (Löwdin) atomic orbitals, in second variation, and positive where parallel to the atom's spin.", "The dipolar part is summed over the spin density of the run without spin–orbit coupling. It leaves out each atom's field on itself, taking an atom to be all the points that lie nearest to it. With touching spheres as the atoms, it would be −0.023 meV per magnetic atom, in place of −0.012.", "In its projected form, r²SCAN sees the spin density only along the direction that is being tested, so a tilt of the spins away from that direction has no exchange field.", "The finest k-mesh has 288 points, with a smearing of 0.05 eV. The directions are compared by their free energies at that smearing. The PAW data and the cutoff, of 594 eV, are the defaults of the DFT code.", "The remaining notes are on the crystal's structure and ground state.", "The magnetic order is undecided, since the lowest states are too close to rank with confidence.", "The gap depends on the order: in r²SCAN+U and on the same k-points, another state, with opposed spins and no net moment, has a gap that is 0.22 eV wider."]}, "run_times": {"this_property": ["r²SCAN single point (22 atoms, 36 k-points, spin-polarised): 25 s on 4 vCPUs (Intel Xeon).", "NumPy and SciPy, dipolar sum over the spin density: 19 s on 4 vCPUs (Intel Xeon).", "r²SCAN single point with force-theorem magnetic anisotropy, continued from the converged state (22 atoms, 36 k-points, 288-point k-mesh for the non-self-consistent bands, spin-polarised): 3.4 min on 4 vCPUs (Intel Xeon).", "Together these used 16 vCPU-minutes."]}}